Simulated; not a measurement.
{"formula": "EuAl2S4", "space_group": "Cccm", "property": "Mössbauer parameters", "of": {"nucleus": "151Eu"}, "method": {"name": "r²SCAN", "program": "dft", "known_error": "In our tests its isomer shifts missed 26 measured ones by 1.3 mm/s on average, of a range of 14."}, "notes": ["The parameters are for atoms at rest. Velocities are for the γ ray of 21.54 keV. The coupling is eQVzz, for the ground level's tabulated quadrupole moment Q of +903 mb (Stone, IAEA, INDC(NDS)-0833, 2021).", "The isomer shift is against EuF₃, from the density at the nucleus by a straight line that is fitted to the measured shifts of 26 sites. It spreads the shifts of Eu(II) about half as widely again as they are measured. For Eu(III) it has held only in oxides and a fluoride. Beside Cl and Br, r²SCAN left that ion partly divalent, and its shift 4 mm/s too low. We haven't compared this nucleus's calculated couplings with measured ones.", "Spin–orbit coupling is left out, which can move the gradients at and beside Eu. In our tests it moved some heavy elements' by next to nothing, and Bi's in Bi₂Se₃ by over half.", "The gradients are those of the magnetic state, whose order, uneven filling of the orbitals or slight distortion can give a site a gradient or an asymmetry that the structure's symmetry forbids.", "The line was fitted to shifts from −13.6 to +0.8 mm/s, so one outside that range may be further off.", "The remaining notes are on the crystal's structure and ground state.", "r²SCAN can make the volume of a compound of divalent Eu 5% too small.", "r²SCAN puts europium's filled 4f states too high, so the real gap may be much wider than r²SCAN's.", "r²SCAN can choose the wrong magnetic order, or give one to a crystal that really has none."], "caution": "The crystal's structure or ground state is in some doubt; see the notes after the results.", "structure": {"cell": {"a": 5.941, "b": 10.419, "c": 10.451}, "sites": [["Eu", "4a", 0, 0, 0.25], ["Al", "8l", 0.0011, 0.2611, 0], ["S", "8k", 0.25, 0.25, 0.1635], ["S", "8l", 0.2332, 0.9129, 0]], "relaxed_in": "r²SCAN", "starting_structure": "a calculated one from the Materials Project"}, "values": {"sites": {"Eu": {"isomer_shift_mm_per_s": -14.1, "quadrupole_coupling_mm_per_s": 9.44, "Vzz_1e21_V_per_m2": 7.51, "asymmetry": 0.4, "Vzz_axis": "along a"}}}, "ground_state": {"method": "r²SCAN", "program": "dft", "energy_above_hull_meV_per_atom": 0, "magnetic_order": "ferromagnetic", "kind_of_order_is_decided_in_this_method": false}, "notes_on_the_results": {"notes": ["No hyperfine field is given, since in our tests at Eu and Gd its contact part was 3 to 8 times the whole measured field.", "The remaining notes are on the crystal's structure and ground state.", "The magnetic order is undecided, since the lowest states are too close to rank with confidence.", "The gap depends on the order: in r²SCAN and on the same k-points, another state, with opposed spins and no net moment, has a gap that is 0.10 eV wider."]}, "run_times": {"this_property": ["r²SCAN single point with electric field gradients (14 atoms, 192 k-points, spin-polarised): 28 s on 16 vCPUs (AMD EPYC)."]}}